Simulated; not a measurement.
{"formula": "ZnIrTeO6", "space_group": "P-31c", "property": "band gap and magnetic moments under pressure", "method": {"name": "r²SCAN, from cells of slightly less and more volume with the shape and atoms relaxed, at 0 K", "program": "The DFT code (and the DFT code for the ground state's spin–orbit coupling)", "known_error": "In our tests of r²SCAN on nine mostly stiff crystals without moments, the gap's dE/d ln V was on average 1.0 eV from the measured one and its dE/dP 7 meV per GPa, though a soft crystal's error per GPa can be many times that, and those tests say nothing of a magnet's slopes."}, "notes": ["The slopes leave out spin–orbit coupling, which can change them.", "The remaining notes are on the crystal's structure and ground state.", "The magnetic orders were compared without spin–orbit coupling, which is strong on Ir, and can change which is lowest.", "r²SCAN can choose the wrong magnetic order, or give one to a crystal that really has none."], "caution": "The crystal's structure or ground state is in some doubt; see the notes after the results.", "values": {"gap_slope_with_pressure_meV_per_GPa": -9.4, "gap_slope_with_log_volume_eV": 1.26, "least_direct_gap_slope_with_log_volume_eV": 1.18, "log_moment_slope_with_log_volume": 0.33, "hydrostatic_bulk_modulus_GPa": 135}, "structure": {"cell": {"a": 5.161, "c": 8.815}, "sites": [["Zn", "2b", 0, 0, 0], ["Ir", "2c", "1/3", "2/3", 0.25], ["Te", "2d", "2/3", "1/3", 0.25], ["O", "12i", 0.0055, 0.3515, 0.6323]], "relaxed_in": "r²SCAN", "starting_structure": "a calculated one from the Alexandria database"}, "ground_state": {"method": "r²SCAN", "program": "The DFT code, and the DFT code for spin–orbit coupling, in r²SCAN's locally collinear form", "energy_above_hull_meV_per_atom": 80, "band_gap_eV": 0.21, "band_gap_with_spin_orbit_eV": 0.29, "magnetic_order": "antiferromagnetic", "kind_of_order_is_decided_in_this_method": false}, "notes_on_the_results": {"notes": ["With 1% less and more volume (steps of 0.01 in ln V), and the shape and atoms relaxed, in the same magnetic order, the pressure changes by +1.39 and −1.31 GPa, which is a bulk modulus of 135 GPa. Each 1% of volume changes a by 0.17% and c by 0.66%.", "The r²SCAN gap changes by −12 meV when squeezed and by +13 meV when stretched, so dE/d ln V is 1.26 eV and dE/dP is −9.4 meV per GPa.", "The least direct gap changes by −12 meV when squeezed and by +12 meV when stretched, so its dE/d ln V is 1.18 eV and its dE/dP is −8.8 meV per GPa.", "The integral of the spin density's size, which is 0.11 μB per atom, changes by −0.33% when squeezed and by +0.33% when stretched, so d ln m/d ln V is 0.33.", "The remaining notes are on the crystal's structure and ground state.", "The magnetic order is undecided, since the lowest states are too close to rank with confidence.", "The gap depends on the order: in r²SCAN and on the same k-points, another state, with a net moment of 1.0 μB per formula unit, has a gap that is 0.10 eV narrower.", "A distortion to a lower symmetry strains the crystal by up to 0.5% and shifts atoms by up to 0.04 Å, which is averaged out in the structure that is given.", "Without a U, the gap in r²SCAN of a compound with moments on an open d shell can be several times too narrow.", "Spin–orbit coupling takes the ground state's largest spin moment from 0.43 to 0.22 μB.", "The two runs' gaps are 0.29 eV with the coupling and 0.23 eV without it. The gap with the coupling is given as it stands, so its difference from the ground state's own gap includes the change of PAW data. With the coupling, single spins ended up to 24° from their starting order and axis, so its changes include that.", "With spin–orbit coupling, Ir's spin density can point many ways within each atom, and r²SCAN has no unique form for that. The run with it takes the locally collinear form, which follows the spin's direction at each point. The gap and Ir's spin can depend strongly on that choice, and on the code. The projected form, which is the DFT code's default and takes only the spin along one axis, tends to give narrower gaps, and the multicollinear form wider ones. None is known to be the most accurate."]}, "run_times": {"this_property": ["r²SCAN relaxation in a fixed cell, 7 runs (72 atoms, 54 k-points, spin-polarised): from 1.9 min (1 step) to 16 min (8 steps) on 16 vCPUs, summing to 64 min.", "r²SCAN single point, 3 runs (36 atoms, 90 k-points, spin-polarised): 33 to 52 s each on 16 vCPUs, summing to 2.0 min.", "r²SCAN single point with band energies, 3 runs (36 atoms, 90 k-points, spin-polarised): from 2.0 min (bands at 123 k-points) to 3.6 min (bands at 132 k-points) on 16 vCPUs, summing to 7.8 min.", "Together these used 20 vCPU-hours."]}}